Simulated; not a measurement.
{"formula": "Sr2CaAs2", "space_group": "Ibam", "property": "Seebeck coefficient against doping and temperature", "of": {"carriers": "electrons"}, "method": {"name": "Boltzmann equation at a constant relaxation time, on HSE06's bands with spin–orbit coupling, as our own script fitted them to its levels and r²SCAN's", "program": "The DFT code and BoltzTraP2 26.3.1", "known_error": "In our only tests with gaps over 1 eV in r²SCAN, on three oxides and TiCoSb, whose gaps reach 2.2 eV, it fell short of all 14 measured coefficients, typically by a third."}, "notes": ["BoltzTraP2 interpolated the bands from 245 k-points that symmetry leaves distinct, and misses further points near the edges by about 1 meV.", "Each mass is that of one parabolic band with as many electrons and the same conductivity or Seebeck coefficient.", "The values without an axis are for grains of all orientations side by side.", "While one sign of carrier conducts, the coefficient depends on how the relaxation time changes with energy, and not on its length. The second set of values has scattering in proportion to the density of states, which in doped crystals missed measurements by more, nearly always falling short, and sometimes had the wrong sign.", "Doping only moves the Fermi level in the static crystal's bands, which is crude at 10²¹ per cm³. Phonon drag and polarons are left out, and whether the crystal can be so doped or so heated isn't calculated.", "The remaining notes are on the crystal's structure and ground state.", "The gap in r²SCAN+rVV10 is typically 20 to 30% too narrow, by our tests."], "caution": "Some of these results are doubtful; see the notes after them.", "structure": {"cell": {"a": 7.843, "b": 12.168, "c": 6.66}, "sites": [["Sr", "8j", 0.1412, 0.3538, 0], ["Ca", "4a", 0, 0, 0.25], ["As", "8j", 0.2485, 0.1109, 0]], "relaxed_in": "r²SCAN+rVV10", "starting_structure": "a calculated one from the Alexandria database"}, "values": {"net_doping_per_cm3": [1e+18, 1e+19, 1e+20, 1e+21], "seebeck_coefficient_microvolt_per_K": {"300 K": [-290, -119, -62, -40], "600 K": [-399, -217, -121, -76], "900 K": [-513, -324, -186, -106]}, "seebeck_coefficient_with_scattering_by_density_of_states_microvolt_per_K": {"300 K": [-237, -80, 26, 29], "600 K": [-325, -139, 4, 81], "900 K": [-402, -210, -46, 71]}, "seebeck_coefficient_by_axis_microvolt_per_K": {"a": {"300 K": [-292, -119, -61, -42], "600 K": [-400, -217, -122, -78], "900 K": [-514, -325, -188, -109]}, "b": {"300 K": [-283, -117, -75, -36], "600 K": [-408, -231, -132, -68], "900 K": [-526, -338, -194, -97]}, "c": {"300 K": [-290, -119, -53, -40], "600 K": [-393, -210, -111, -79], "900 K": [-503, -314, -178, -110]}}, "conductivity_over_relaxation_time_1e18_per_ohm_m_s": {"300 K": [0.14, 1.3, 10, 34], "600 K": [0.12, 1.2, 8.1, 30], "900 K": [0.082, 0.78, 5.7, 26]}, "conductivity_over_relaxation_time_by_axis_1e18_per_ohm_m_s": {"a": {"300 K": [0.17, 1.6, 12, 44], "600 K": [0.15, 1.4, 9.8, 38], "900 K": [0.1, 0.95, 7.0, 32]}, "b": {"300 K": [0.091, 0.83, 8.3, 26], "600 K": [0.08, 0.77, 6.2, 23], "900 K": [0.056, 0.54, 4.3, 20]}, "c": {"300 K": [0.16, 1.6, 10, 33], "600 K": [0.14, 1.3, 8.3, 29], "900 K": [0.089, 0.84, 5.9, 25]}}, "undoped_seebeck_coefficient_microvolt_per_K": {"900 K": -431}, "undoped_seebeck_coefficient_with_scattering_by_density_of_states_microvolt_per_K": {"900 K": -875}, "undoped_seebeck_coefficient_by_axis_microvolt_per_K": {"a": {"900 K": -961}, "b": {"900 K": -11}, "c": {"900 K": -346}}, "undoped_conductivity_over_relaxation_time_1e18_per_ohm_m_s": {"900 K": 0.00021}, "undoped_conductivity_over_relaxation_time_by_axis_1e18_per_ohm_m_s": {"a": {"900 K": 0.00019}, "b": {"900 K": 0.0002}, "c": {"900 K": 0.00024}}, "undoped_carriers_of_each_sign_per_cm3": {"900 K": 1800000000000000.0}, "fermi_level_above_the_conduction_band_bottom_eV": {"300 K": [-0.02, 0.07, 0.28, 0.46], "600 K": [-0.1, 0.03, 0.23, 0.43], "900 K": [-0.24, -0.06, 0.15, 0.38]}, "conductivity_mass_in_electron_masses": {"300 K": [0.2, 0.21, 0.27, 0.83], "600 K": [0.23, 0.24, 0.35, 0.93], "900 K": [0.35, 0.36, 0.49, 1.1]}, "seebeck_mass_in_electron_masses": {"300 K": [0.2, 0.21, 0.46, 1.3], "600 K": [0.24, 0.26, 0.49, 1.3], "900 K": [0.39, 0.41, 0.61, 1.3]}, "highest_power_factor_over_relaxation_time_1e10_W_per_m_K2_s": {"300 K": 5.4, "600 K": 17, "900 K": 29}, "doping_at_that_power_factor_per_cm3": {"300 K": 1e+21, "600 K": 1e+21, "900 K": 9e+20}, "seebeck_coefficient_at_that_power_factor_microvolt_per_K": {"300 K": -40, "600 K": -76, "900 K": -111}, "with_a_coefficient_of_at_least_100_microvolt_per_K": {"highest_power_factor_over_relaxation_time_1e10_W_per_m_K2_s": {"300 K": 1.9, "600 K": 15}, "doping_at_that_power_factor_per_cm3": {"300 K": 8e+18, "600 K": 3e+20}, "seebeck_coefficient_at_that_power_factor_microvolt_per_K": {"300 K": -133, "600 K": -100}}, "gap_of_these_bands_eV": 1.62}, "ground_state": {"method": "r²SCAN+rVV10", "program": "dft", "energy_above_hull_meV_per_atom": 56, "magnetic_order": "none"}, "notes_on_the_results": {"notes": ["The bands are r²SCAN's, corrected by a fit to HSE06's own levels at 48 k-points. Near the edges the fit misses a point that is left out of it by about 9 meV, on average.", "The bands have a gap of 1.62 eV, against a gap of 1.49 eV in r²SCAN with spin–orbit coupling.", "Within 0.3 eV of their bottom, the conduction bands have minima at Γ (one valley) and at the zone-boundary point k = (0, 1, 0) (one valley, 0.25 eV higher). Here k is in the reciprocal axes of the conventional cell. Valleys with a barrier of under 15 meV between them count as one.", "The undoped values hang on the gap, and the coefficient above all on the assumption that electrons and holes have the same relaxation time. At 900 K they hold only for a perfect crystal, since a real one's defects can outnumber so few carriers. At 900 K the coefficient can be tens of μV/K off, since the sums count no state over 18 kT from the Fermi level. At 300 and 600 K the gap is too wide for the sums to give them.", "The highest power factor is sought among the dopings of 10¹⁷ to 10²¹ per cm³ that give the coefficient the carriers' own sign, and leave the Fermi level within 0.5 eV of the gap. At 300 and 600 K it is still rising at one of those limits. At 300 and 600 K its coefficient is under 100 μV/K in size, so the carriers' own conduction of heat would leave a poor thermoelectric.", "The remaining notes are on the crystal's structure and ground state.", "Learned potentials relaxed some other structures of this formula and put them higher, and DFT didn't calculate them, so one may still be lower."]}, "run_times": {"this_property": ["r²SCAN single point, 2 runs (10 atoms): 11 s (32 k-points) and 16 s (135 k-points) on 4 vCPUs (AMD EPYC).", "r²SCAN single point with band energies, 2 runs (10 atoms, 32 k-points): 15 s (bands at 14 k-points) and 26 s (bands at 58 k-points) on 4 vCPUs (AMD EPYC).", "r²SCAN+SOC single point with band energies, 5 runs (10 atoms, 32 k-points): from 10 s (bands at 6 k-points) to 46 s (bands at 117 k-points) on 16 vCPUs (AMD EPYC), summing to 2.4 min.", "Gaussian-process model of a hybrid's correction to the bands, 4 runs: 2 s each on 4 vCPUs (Intel Xeon), summing to 8 s.", "HSE06+SOC single point with band energies, 3 runs (10 atoms, 16 k-points, light settings): from 98 s (bands at 12 k-points) to 2.2 min (bands at 18 k-points) on 16 vCPUs (AMD EPYC), summing to 5.6 min.", "BoltzTraP2, band interpolation and Boltzmann transport (10 atoms, 13 bands, 245 irreducible k-points): 10 s on 4 vCPUs (Intel Xeon).", "BoltzTraP2, band interpolation and search for valleys (10 atoms, 13 bands, 245 irreducible k-points): 6 s on 4 vCPUs (Intel Xeon).", "Together these used 2.2 vCPU-hours."]}}